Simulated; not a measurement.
{"formula": "Pb2NbO2(SeO3)2Cl", "space_group": "P2_1", "property": "relaxed structure and ground state", "method": {"name": "BEEF-vdW", "program": "VASP 6.6.1", "in_general": "The crystal is relaxed with density functional theory in VASP, a plane-wave PAW code, using BEEF-vdW, a nonlocal van der Waals functional that was trained on molecules, solids and surfaces, with spin. DFT starts from a learned potential's guess (PET-MAD or PET-OMat) where that lies near the starting structure, and from the starting structure too where the guess goes far. A few collinear magnetic orders are tried wherever a moment survives, and the relaxation keeps the starting symmetry unless such an order lowers it. All this is at 0 K, for perfectly ordered crystals, without zero-point energy, spin–orbit coupling or a Hubbard U. VASP gives the energies, forces and stresses, and our own optimiser moves the atoms and the cell, with the stress corrected for the finite cutoff.", "caveats": ["Spin–orbit coupling, which is left out, may narrow this gap. In our tests on 186 insulators with lead, pooled over methods from PBE and r²SCAN to hybrids and G₀W₀, it took 0.3 eV off the gap in the median, and up to 1.4."]}, "values": {"volume_Å3_per_atom": 17.91, "density_g_per_cm3": 5.49, "formation_energy_eV_per_atom": -1.466, "band_gap_eV": 2.48, "least_direct_gap_eV": 2.53, "magnetic_order": "none"}, "structure": {"cell": {"a": 8.905, "b": 5.524, "c": 11.048, "beta": 112.69}, "sites": [["Pb", "2a", 0.1802, 0, 0.2033], ["Pb", "2a", 0.3156, 0.45, 0.5199], ["Nb", "2a", 0.3434, 0.4424, 0.93], ["Se", "2a", 0.1173, 0.9411, 0.7942], ["Se", "2a", 0.4788, 0.4405, 0.2695], ["Cl", "2a", 0.1511, 0.9318, 0.4579], ["O", "2a", 0.087, 0.3967, 0.2667], ["O", "2a", 0.1307, 0.212, 0.8804], ["O", "2a", 0.1763, 0.726, 0.9226], ["O", "2a", 0.3164, 0.3749, 0.1255], ["O", "2a", 0.327, 0.495, 0.7668], ["O", "2a", 0.42, 0.6945, 0.3309], ["O", "2a", 0.4357, 0.2194, 0.3667], ["O", "2a", 0.4758, 0.1466, 0.9679]], "relaxed_in": "BEEF-vdW", "starting_structure": "a measured one from the Crystallography Open Database", "before_relaxation": {"space_group": "P2_1", "cell": {"a": 8.511, "b": 5.415, "c": 10.73, "beta": 111.75}, "sites": [["Pb", "2a", 0.1832, 0, 0.1984], ["Pb", "2a", 0.3039, 0.458, 0.5168], ["Nb", "2a", 0.341, 0.4547, 0.9334], ["Se", "2a", 0.1165, 0.9561, 0.7982], ["Se", "2a", 0.4852, 0.449, 0.2735], ["Cl", "2a", 0.1339, 0.9346, 0.4528], ["O", "2a", 0.0914, 0.4043, 0.267], ["O", "2a", 0.1236, 0.2253, 0.8846], ["O", "2a", 0.174, 0.7423, 0.9293], ["O", "2a", 0.3194, 0.3875, 0.1291], ["O", "2a", 0.3281, 0.5164, 0.7678], ["O", "2a", 0.4209, 0.701, 0.3358], ["O", "2a", 0.44, 0.2256, 0.3682], ["O", "2a", 0.4679, 0.1475, 0.9633]]}}, "measured": ["Measured at an unlisted temperature: a = 8.511 Å, b = 5.415 Å, c = 10.730 Å and β = 111.75° (Cao et al., Chemical Communications, 2013; COD 7109946). The relaxed volume is 9.2% larger. In the measured cell, the relaxed fractional coordinates put every atom within 0.15 Å of its measured place."], "notes_on_the_results": {"notes": ["Relaxed Pb₂NbO₂(SeO₃)₂Cl: space group P2_1, 28 atoms in the primitive cell, 17.91 Å³ per atom, 5.49 g/cm³", "Neighbours: Pb1 has 5 O at 2.54 to 3.01 Å and 1 Cl at 2.95 Å [1 more O at 3.19 Å]. Pb2 has 6 O at 2.56 to 2.92 Å and 2 Cl at 2.99 and 3.17 Å. Nb has 6 O at 1.78 to 2.29 Å [NbO₆ octahedron, uneven bonds, angles 75 to 103°]. Se1 and Se2 have 3 O at 1.70 to 1.77 Å [SeO₃ trigonal pyramid]. Cl has 3 Pb (1 at 2.95, 1 at 2.99 and 1 at 3.17 Å). O1 has 1 Se at 1.70 Å and 2 Pb at 2.54 and 2.77 Å. O2 and O4 have 1 Se at 1.73 to 1.75 Å, 1 Nb at 2.17 to 2.29 Å (Se–O–Nb 119 to 121°) and 1 Pb at 2.70 to 3.01 Å. O3 has 1 Se at 1.77 Å and 1 Nb at 2.14 Å (Se–O–Nb 121°). O5 has 1 Nb at 1.78 Å and 1 Pb at 2.70 Å (Nb–O–Pb 165°). O6 and O7 have 1 Se at 1.73 to 1.76 Å and 3 Pb at 2.56 to 2.92 Å. O8 has 2 Nb at 1.93 and 1.96 Å (155° apart). The shortest Nb–Nb distance is 3.80 Å.", "Formation energy: −1.466 eV per atom, from fcc Pb (space group Fm-3m), bcc Nb (space group Im-3m), trigonal Se (space group P3_121), Cl₂ molecules and O₂ molecules.", "Magnetism: no moments survive from a start with parallel spins.", "Band gap (BEEF-vdW): 2.48 eV, indirect, from a point near k = (0, 0.3, 0.5) to Γ. The least direct gap is 2.53 eV, at the zone-boundary point k = (0, 0, 0.5). Spin–orbit coupling, which is left out, may narrow this gap. In our tests on 186 insulators with lead, pooled over methods from PBE and r²SCAN to hybrids and G₀W₀, it took 0.3 eV off the gap in the median, and up to 1.4. Here k is in the reciprocal axes of the conventional cell."]}, "run_times": {"this_calculation": ["The learned potential PET-MAD, first guess at the structure, which DFT may not use (28 atoms): 14 s on 4 vCPUs (AMD EPYC).", "VASP, BEEF-vdW single point (28 atoms, 12 k-points, spin-polarised, light settings): 3.1 min on 32 vCPUs (AMD EPYC).", "The learned potential PET-OMat, finite-difference Hessian to precondition DFT's relaxation, 2 runs (28 atoms): 12 to 17 s each on 4 vCPUs (AMD EPYC).", "VASP, BEEF-vdW relaxation, 2 runs (28 atoms): 9.2 min (50 k-points, 3 steps) and 11 min (12 k-points, 6 steps) on 32 vCPUs (AMD EPYC).", "VASP, BEEF-vdW single point with band energies (28 atoms, 24 k-points, bands at 83 k-points): 13 min on 32 vCPUs (AMD EPYC).", "Together these used 19 vCPU-hours."]}}